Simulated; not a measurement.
{"formula": "TcCl3", "space_group": "R-3m", "property": "phonon spectrum", "method": {"name": "harmonic phonons by finite displacements in r²SCAN+rVV10", "program": "The DFT code for the forces and phonopy 4.13 for the interpolation, with our own scripts for the force constants and sums", "known_error": "In our tests of r²SCAN on magnetic insulators, mostly with a U, the highest optical frequency at Γ, without any longitudinal shift, was typically 1% from the measured one and at worst 35% (17 crystals), and the entropy, which lacks the spins' part, up to 22% too low (4)."}, "notes": ["The force constants are from frozen waves at 6 distinct wavevectors, on a superlattice that is at least 17 Å across.", "Its magnetic state has less symmetry than its space group, as has any distortion that comes with it, which can split modes, and where it makes two kinds of one named point, the softer is listed.", "The sums over the modes are given whether or not the crystal survives to each temperature, and leave out anharmonicity, thermal expansion and the spins' part.", "An instability between the calculated wavevectors could be missed, as could a weak one to a uniform strain.", "The Debye temperature is that of a Debye spectrum with the same mean frequency, and can lie far from the usual one, which rests on the sound waves.", "Wavevectors q are in the reciprocal axes of the conventional cell.", "The remaining notes are on the crystal's structure and ground state.", "Without a U, the gap in r²SCAN+rVV10 of a compound with moments on an open d shell can be several times too narrow.", "r²SCAN+rVV10 can choose the wrong magnetic order, or give one to a crystal that really has none."], "caution": "Some of these results are doubtful; see the notes after them.", "values": {"has_imaginary_modes": false, "highest_frequency_cm-1": 404, "optical_frequencies_at_gamma_cm-1": [28, 64, 65, 70, 71, 79, 83, 88, 94, 121, 123, 130, 132, 134, 134, 136, 138, 145, 148, 157, 162, 163, 166, 168, 170, 174, 181, 182, 182, 183, 184, 186, 191, 195, 196, 196, 202, 207, 208, 219, 225, 231, 234, 236, 240, 246, 255, 262, 262, 275, 286, 305, 310, 314, 314, 317, 324, 345, 345, 369, 375, 376, 383, 384, 385, 389, 390, 392, 394], "frequencies_at_zone_boundary_cm-1": {"q = (0, 1/2, 1)": [16, 26, 36, 48, 57, 63, 68, 71, 74, 83, 87, 89, 120, 126, 131, 131, 132, 135, 136, 140, 147, 148, 154, 163, 165, 165, 169, 172, 172, 175, 178, 181, 184, 185, 190, 190, 194, 197, 199, 201, 203, 212, 220, 234, 234, 237, 239, 240, 244, 245, 262, 262, 275, 287, 310, 312, 314, 316, 318, 324, 346, 346, 370, 372, 378, 383, 384, 384, 386, 387, 397, 402], "q = (1/2, 0, 1/2)": [26, 35, 35, 48, 49, 58, 64, 71, 79, 82, 87, 90, 120, 125, 129, 133, 136, 137, 137, 140, 145, 147, 154, 156, 165, 165, 172, 173, 174, 178, 179, 179, 181, 182, 189, 189, 194, 199, 201, 201, 204, 212, 219, 233, 234, 237, 239, 240, 245, 246, 262, 262, 275, 288, 307, 310, 314, 318, 321, 325, 345, 346, 368, 376, 378, 379, 382, 383, 390, 391, 396, 401], "q = (0, 0, 3/2)": [33, 33, 34, 48, 52, 52, 68, 69, 78, 82, 88, 91, 122, 123, 124, 127, 132, 135, 136, 136, 146, 148, 160, 165, 166, 170, 171, 173, 173, 178, 178, 179, 182, 182, 188, 190, 194, 196, 197, 201, 208, 209, 219, 225, 231, 234, 236, 241, 243, 255, 262, 263, 276, 284, 306, 310, 314, 318, 322, 325, 347, 347, 368, 373, 378, 381, 384, 384, 388, 389, 401, 404]}, "dispersion_cm-1": {"(ζ, 0, 0)": {"ζ = 0": [0, 0, 0, 28, 64, 65, 70, 71, 79, 83, 88, 94, 121, 123, 130, 132, 134, 134, 135, 138, 145, 148, 157, 162, 163, 166, 168, 170, 174, 181, 181, 182, 183, 184, 186, 191, 195, 196, 196, 202, 207, 208, 219, 225, 231, 234, 236, 240, 246, 255, 262, 262, 275, 286, 305, 310, 314, 314, 317, 324, 345, 345, 369, 375, 376, 383, 384, 385, 389, 390, 392, 394], "ζ = 3/4*": [26, 31, 40, 45, 50, 53, 69, 72, 80, 81, 88, 89, 121, 124, 128, 132, 134, 135, 137, 137, 146, 148, 157, 160, 165, 167, 170, 175, 175, 177, 178, 180, 180, 182, 189, 191, 194, 196, 198, 201, 206, 210, 220, 229, 233, 234, 236, 241, 244, 252, 262, 262, 276, 286, 306, 311, 314, 318, 322, 325, 345, 347, 368, 374, 377, 381, 382, 385, 388, 390, 398, 403], "ζ = 3/2": [16, 26, 36, 48, 57, 63, 68, 71, 74, 83, 87, 89, 120, 126, 131, 131, 132, 135, 136, 140, 147, 148, 154, 163, 165, 165, 169, 172, 172, 175, 178, 181, 184, 185, 190, 190, 194, 197, 199, 201, 203, 212, 220, 234, 234, 237, 239, 240, 244, 245, 262, 262, 275, 287, 310, 312, 314, 316, 318, 324, 346, 346, 370, 372, 378, 383, 384, 384, 386, 387, 397, 402]}, "(ζ, ζ, 0)": {"ζ = 0": [0, 0, 0, 28, 64, 65, 70, 71, 79, 83, 88, 94, 121, 123, 130, 132, 134, 134, 135, 138, 145, 148, 157, 162, 163, 166, 168, 170, 174, 181, 181, 182, 183, 184, 186, 191, 195, 196, 196, 202, 207, 208, 219, 225, 231, 234, 236, 240, 246, 255, 262, 262, 275, 286, 305, 310, 314, 314, 317, 324, 345, 345, 369, 375, 376, 383, 384, 385, 389, 390, 392, 394], "ζ = 1/3*": [27, 31, 39, 46, 49, 62, 63, 74, 76, 81, 84, 92, 123, 126, 129, 131, 135, 136, 139, 140, 146, 148, 154, 159, 161, 167, 170, 172, 174, 175, 178, 181, 182, 184, 188, 190, 197, 199, 201, 202, 202, 210, 223, 230, 235, 237, 237, 241, 244, 247, 262, 262, 277, 284, 306, 313, 314, 317, 321, 323, 345, 346, 369, 373, 379, 380, 382, 384, 387, 391, 396, 401], "ζ = 1/2": [16, 27, 35, 47, 59, 61, 68, 70, 74, 83, 87, 88, 124, 126, 129, 132, 132, 135, 137, 139, 147, 149, 157, 158, 161, 167, 171, 171, 173, 176, 177, 181, 183, 185, 187, 191, 196, 200, 201, 202, 203, 209, 224, 228, 233, 236, 236, 241, 244, 249, 262, 262, 280, 281, 306, 314, 314, 317, 322, 322, 346, 346, 370, 373, 378, 381, 384, 384, 387, 389, 397, 402]}, "(0, 0, ζ)": {"ζ = 0": [0, 0, 0, 28, 64, 65, 70, 71, 79, 83, 88, 94, 121, 123, 130, 132, 134, 134, 135, 138, 145, 148, 157, 162, 163, 166, 168, 170, 174, 181, 181, 182, 183, 184, 186, 191, 195, 196, 196, 202, 207, 208, 219, 225, 231, 234, 236, 240, 246, 255, 262, 262, 275, 286, 305, 310, 314, 314, 317, 324, 345, 345, 369, 375, 376, 383, 384, 385, 389, 390, 392, 394], "ζ = 3/4*": [20, 22, 23, 38, 57, 57, 73, 73, 82, 84, 86, 87, 122, 124, 126, 128, 135, 135, 136, 136, 145, 149, 160, 161, 166, 166, 169, 173, 174, 178, 179, 182, 182, 184, 187, 191, 194, 195, 196, 201, 207, 208, 219, 225, 231, 234, 236, 240, 245, 255, 262, 262, 276, 286, 306, 311, 314, 318, 318, 325, 345, 347, 369, 374, 376, 382, 384, 387, 388, 388, 395, 400], "ζ = 3/2": [33, 33, 34, 48, 52, 52, 68, 69, 78, 82, 88, 91, 122, 123, 124, 127, 132, 135, 136, 136, 146, 148, 160, 165, 166, 170, 171, 173, 173, 178, 178, 179, 182, 182, 188, 190, 194, 196, 197, 201, 208, 209, 219, 225, 231, 234, 236, 241, 243, 255, 262, 263, 276, 284, 306, 310, 314, 318, 322, 325, 347, 347, 368, 373, 378, 381, 384, 384, 388, 389, 401, 404]}}, "density_of_states": {"bin_width_cm-1": 25, "percent_of_modes": [1, 5, 5, 6, 2, 12, 10, 13, 6, 9, 3, 3, 8, 3, 3, 10, 1]}, "mean_frequency_cm-1": 210, "mean_frequency_by_element_cm-1": {"Tc": 215, "Cl": 208}, "debye_temperature_of_the_mean_frequency_K": 403, "widest_gap_cm-1": 26, "branch_groups": [{"branches": 12, "range_cm-1": [0, 94], "kinetic_energy_percent": {"Cl": 67, "Tc": 33}}, {"branches": 30, "range_cm-1": [120, 212], "kinetic_energy_percent": {"Cl": 81, "Tc": 19}}, {"branches": 8, "range_cm-1": [219, 255], "kinetic_energy_percent": {"Cl": 86, "Tc": 14}}, {"branches": 2, "range_cm-1": [262, 263], "kinetic_energy_percent": {"Tc": 59, "Cl": 41}}, {"branches": 2, "range_cm-1": [275, 288], "kinetic_energy_percent": {"Tc": 54, "Cl": 46}}, {"branches": 6, "range_cm-1": [305, 325], "kinetic_energy_percent": {"Cl": 78, "Tc": 22}}, {"branches": 2, "range_cm-1": [345, 348], "kinetic_energy_percent": {"Cl": 96}}, {"branches": 10, "range_cm-1": [368, 404], "kinetic_energy_percent": {"Cl": 65, "Tc": 35}}], "zero_point_energy_meV_per_atom": 39.0, "vibrational_free_energy_meV_per_atom": {"50 K": 38, "100 K": 35, "200 K": 19, "298 K": -8, "600 K": -131, "1000 K": -352}, "vibrational_entropy_J_per_K_mol_atoms": {"50 K": 3.5, "100 K": 9.8, "200 K": 21.5, "298 K": 30.1, "600 K": 46.6, "1000 K": 59.1}, "isochoric_heat_capacity_J_per_K_mol_atoms": {"50 K": 5.6, "100 K": 13.1, "200 K": 20.2, "298 K": 22.6, "600 K": 24.3, "1000 K": 24.7}, "isochoric_specific_heat_at_298_K_J_per_g_K": 0.442, "mean_on_site_force_constant_N_per_m": {"Tc": 343, "Cl": 112}, "rms_displacement_along_one_axis_at_298_K_Å": null, "rms_displacement_along_one_axis_at_0_K_Å": null, "rms_displacement_by_axis_at_298_K_Å": null}, "structure": {"cell": {"a": 10.191, "c": 19.999}, "sites": [["Tc", "18h", 0.0797, 0.9203, 0.2731], ["Cl", "18h", 0.1051, 0.8949, 0.1632], ["Cl", "18h", 0.1056, 0.8944, 0.3898], ["Cl", "18h", 0.1556, 0.8444, 0.7239]], "relaxed_in": "r²SCAN+rVV10", "starting_structure": "a measured one from the Crystallography Open Database"}, "ground_state": {"method": "r²SCAN+rVV10", "program": "dft", "energy_above_hull_meV_per_atom": 0, "magnetic_order": "antiferromagnetic"}, "notes_on_the_results": {"notes": ["Those differ slightly, which adds to the error of any difference between the runs, and can by itself fail a check.", "No Born charges could be had, so the LO–TO splitting is left out near Γ, and the top of each band of modes may be too low. So may the highest frequency, and any gap between the bands may be too wide or not be real.", "No mode is imaginary at the wavevectors that were calculated. Between them the interpolation dips to 5i cm⁻¹ in a few modes, which is probably its own error. Calculated directly at q = (0, 1/6, 1/3), where it gave 5i, the lowest mode is 9 cm⁻¹.", "The zone's boundary is listed only where a wave doubles the cell. The softest mode there has 57% of its kinetic energy on Cl and 43% on Tc. Cl moves furthest.", "The displacements are unsettled and may be far off, and the sums at 50 to 200 K are less sure than the rest, since they rest on the longest waves, which the interpolation makes too soft.", "The forces are those of its calculated antiferromagnetic order at 0 K.", "The dispersion's lines are in the reciprocal axes of the conventional cell, and run from Γ up to the wave that doubles the primitive cell. A point with * is interpolated, which is least sure for the lowest branches, and can make a real mode imaginary. The moments make some equivalent directions unlike. Each line is only one of those, and its indices don't say which. Here the interpolation may well make the lowest modes too soft. Without the LO–TO splitting, its longitudinal modes may be too low at ζ = 0, and any interpolated point is less sure.", "The remaining notes are on the crystal's structure and ground state.", "In its magnetic order, a distortion strains the crystal by up to 0.4% and shifts atoms by up to 0.04 Å, which is averaged out in the structure that is given."]}, "run_times": {"this_property": ["r²SCAN+rVV10 single point, 181 runs (spin-polarised): from 63 s (24 atoms, 96 k-points) to 5.3 min (48 atoms, 48 k-points) on 16 vCPUs (AMD EPYC), summing to 9.0 h.", "r²SCAN+rVV10 single point, 20 runs (144 atoms, 18 k-points, spin-polarised): 5.4 to 11 min each on 32 vCPUs, summing to 3.1 h.", "PBEsol+U single point, 3 runs (24 atoms, spin-polarised): from 18 s (8 k-points, light settings) to 36 s (18 k-points) on 4 vCPUs (AMD EPYC), summing to 75 s.", "PBEsol+U single point, 2 runs (24 atoms, spin-polarised): 14 s (18 k-points) and 41 s (3×3×3 k-mesh) on 16 vCPUs (AMD EPYC).", "PBEsol+U search for the lowest filling of the orbitals, 3 runs (24 atoms, spin-polarised, light settings): from 24 s (4 k-points) to 2.8 min (6 k-points) on 4 vCPUs (AMD EPYC), summing to 6.0 min.", "PBEsol+U relaxation, 4 runs (24 atoms, spin-polarised): from 70 s (18 k-points, 18 steps) to 2.9 min (3×3×3 k-mesh, 14 steps) on 16 vCPUs (AMD EPYC), summing to 9.2 min.", "PBEsol+U single point with band energies, 3 runs (24 atoms, 4×4×4 k-mesh, bands at 68 k-points, spin-polarised): 97 s to 1.9 min each on 16 vCPUs (AMD EPYC), summing to 5.3 min.", "PBEsol+U single point with band energies, 2 runs (24 atoms, 4×4×4 k-mesh, bands at 68 k-points, spin-polarised): 3.4 to 16 min each on 16 vCPUs (AMD EPYC).", "phonopy, phonon spectrum and thermal properties from given force constants (24 atoms): 2 s on 4 vCPUs (Intel Xeon).", "phonopy, phonon density of states from given force constants (24 atoms): 2 s on 4 vCPUs (AMD EPYC).", "phonopy, phonon dispersion from given force constants (24 atoms): 1 s on 4 vCPUs (AMD EPYC).", "Together these used 254 vCPU-hours."]}}